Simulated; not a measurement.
{"material": "amorphous Ge₃₀Sb₂₁Se₄₉", "family": "selector and phase-change alloys", "design": {"base": "Se", "second": "Sb", "second_percent": 21, "third": "Ge", "third_percent": 30, "fourth": null, "fourth_percent": 0}, "nominal_atomic_percent": {"Ge": 30.0, "Sb": 21.0, "Se": 49.0}, "method": "One cell of this glass, which learned potentials quenched from the melt and DFT then relaxed. One cell's values scatter about the glass's. The melts were cooled under a load, which was chosen to bring six trial glasses near their measured densities. So fast a quench leaves more disorder than a real glass has, and the composition may really crystallise or unmix. VASP then calculated the cells in r²SCAN+rVV10 at one k-point, without spin. A cell counts as relaxed if no force is over 0.15 eV/Å. A learned potential proposes how the ions follow a strain or a field, and directions in which it slides are pinned. That can leave one cell's modulus a fifth too high. The moduli are Voigt's averages, an upper bound. Neighbours are counted within 0.4 Å of the sum of their covalent radii but not across four-membered rings, and their means are over the atoms. The mean bond length averages each kind of bond's median. The formation energy is from the elements' crystals and molecules, whose runs had their own cutoff and k-meshes, with no correction. The electrons' responses are plain r²SCAN's. The spectrum is of independent electrons on a finer mesh, with the empty bands raised by HSE06's shift. Tauc's line is fitted where α is 100,000 to 400,000 per cm. The index is at 1550 nm, from that spectrum alone. The index leaves out the defects' absorption, below the Tauc gap or under 0.25 eV in r²SCAN. A nearly gapless cell's index can be a fifth from the others'.", "check_against_measurements": {"summary": "Against measurements on chalcogenide films and glasses, this method's mean error, and its root-mean-square error in a change, were: density 3% low and 4% (32 cases, and 1 with no value); Young's modulus 14% low and 20% (32 cases); index 7% high and 11% (18 cases); dielectric constant κ 4% high and 24% (8 cases, and 2 with no value); Tauc gap 22% low and 29% (27 cases). Over amorphous materials of all sorts, they were 1% high and 2% for 50 bond lengths, and 1% high and 13% for 53 coordination numbers. Between like materials the Tauc gap did no better than predicting no change. There were too few cases to judge dielectric constant κ. No formation energy or thermal conductivity was compared.", "properties": {"density": {"bar": "met", "least_change_taken_as_resolved": "10%"}, "Young's modulus": {"bar": "missed, with an error in a change of 20%, against a bar of 13% and 44% for predicting no change", "least_change_taken_as_resolved": "22%"}, "refractive index": {"bar": "missed, with an error in a change of 11%, against a bar of 3.5% and 22% for predicting no change", "least_change_taken_as_resolved": "13%"}, "mean bond length": {"bar": "missed, with an error in a change of 2.7% among films, against a bar of 2% and 22% for predicting no change", "least_change_taken_as_resolved": "4%"}, "mean coordination number": {"bar": "missed, with an error in a change of 13% (15% among films), against a bar of 10% and 69% for predicting no change", "least_change_taken_as_resolved": "17%"}}, "failed": {"Tauc gap, between like materials": "an error in a change of 29%, against a bar of 9% and 24% for predicting no change"}}, "atoms_in_the_cell": {"Ge": 29, "Sb": 20, "Se": 47}, "density_g_per_cm3": 4.949, "youngs_modulus_gpa": 24.808, "mean_coordination": 2.854, "mean_bond_length_angstrom": 2.535, "formation_energy_ev_per_atom": -0.128, "refractive_index": 3.553, "tauc_gap_ev": 0.956, "bulk_modulus_gpa": 20.661, "shear_modulus_gpa": 9.542, "electronic_dielectric_constant": 10.893, "hse06_gap_between_levels_at_gamma_ev": 1.0, "failures": [], "structure_from_the_learned_potential": {"cubic_cell_side_angstrom": 13.979, "positions_angstrom": {"Ge": [[13.88, 5.13, 7.625], [11.939, 7.864, 7.454], [9.847, 10.284, 8.905], [9.389, 13.629, 9.713], [12.886, 2.286, 3.397], [8.266, 5.088, 12.85], [3.485, 3.191, 10.264], [2.473, 7.359, 4.296], [13.454, 10.876, 7.765], [0.964, 13.584, 9.107], [7.176, 0.681, 6.748], [0.762, 13.233, 3.408], [5.183, 8.873, 2.268], [6.405, 6.761, 4.9], [4.148, 10.79, 3.45], [5.246, 8.014, 12.525], [10.631, 3.023, 2.298], [1.935, 6.589, 12.272], [4.297, 3.77, 6.034], [10.784, 4.774, 12.923], [13.495, 5.201, 10.133], [1.172, 3.644, 11.165], [10.17, 6.794, 1.58], [0.99, 0.374, 5.672], [5.676, 12.613, 4.278], [6.629, 4.284, 6.913], [2.917, 1.09, 11.448], [3.44, 11.435, 11.988], [7.124, 1.501, 12.069]], "Sb": [[8.725, 6.841, 9.218], [2.807, 5.985, 6.604], [12.545, 11.668, 3.143], [5.071, 3.192, 0.186], [13.671, 5.568, 2.466], [8.638, 12.566, 1.393], [10.976, 11.385, 6.705], [8.343, 12.019, 4.273], [5.009, 12.654, 13.928], [13.909, 10.341, 0.995], [11.452, 2.146, 7.151], [11.976, 13.05, 13.046], [9.314, 9.921, 0.286], [4.638, 13.78, 6.496], [5.854, 3.844, 11.432], [5.067, 7.756, 7.013], [2.86, 8.955, 9.502], [3.806, 6.524, 2.084], [3.624, 1.563, 4.438], [1.215, 9.954, 11.724]], "Se": [[2.79, 8.367, 13.567], [5.028, 9.92, 10.821], [0.466, 1.162, 1.973], [2.409, 11.8, 2.121], [3.311, 13.061, 10.133], [11.514, 13.972, 8.648], [13.757, 7.173, 11.514], [11.552, 5.616, 6.989], [11.213, 8.44, 9.685], [7.142, 8.597, 3.614], [7.399, 2.037, 0.39], [10.373, 8.993, 2.461], [0.248, 8.594, 7.498], [3.494, 2.385, 8.027], [11.7, 6.865, 13.774], [7.8, 9.163, 8.421], [11.773, 10.449, 13.249], [11.148, 5.408, 3.307], [3.23, 6.485, 10.27], [9.639, 11.594, 10.902], [10.771, 8.966, 5.755], [11.171, 13.426, 1.656], [5.384, 5.07, 3.517], [13.785, 2.698, 7.997], [11.277, 4.47, 10.609], [1.365, 12.137, 6.918], [0.333, 3.996, 4.449], [7.995, 6.033, 1.113], [7.621, 12.899, 8.321], [1.897, 4.497, 13.342], [3.199, 9.512, 5.244], [12.432, 0.572, 5.189], [6.119, 9.709, 0.225], [8.229, 7.31, 11.711], [11.921, 3.073, 0.182], [0.177, 7.8, 3.729], [5.48, 0.559, 2.858], [9.363, 1.472, 11.203], [6.453, 13.197, 11.828], [7.746, 2.575, 8.101], [6.137, 5.85, 8.695], [3.536, 0.977, 13.801], [8.763, 0.54, 4.946], [13.636, 11.63, 10.071], [0.534, 1.371, 11.68], [0.44, 12.611, 13.676], [8.26, 5.457, 5.604]]}}, "structure_relaxed_by_dft": {"cubic_cell_side_angstrom": 14.042, "positions_angstrom": {"Ge": [[13.904, 5.1, 7.849], [11.878, 7.738, 7.506], [9.855, 10.298, 8.839], [9.36, 13.685, 9.71], [13.215, 2.389, 3.387], [8.186, 4.743, 13.151], [3.382, 3.188, 10.422], [2.434, 7.434, 4.209], [13.55, 10.685, 7.896], [1.004, 13.478, 8.842], [7.181, 0.768, 6.8], [1.085, 13.351, 3.562], [5.279, 8.821, 2.169], [6.364, 6.859, 4.923], [4.291, 10.752, 3.396], [5.575, 7.855, 12.297], [10.923, 3.026, 2.333], [1.851, 6.612, 12.422], [4.071, 3.863, 6.284], [10.747, 4.64, 13.106], [13.384, 5.152, 10.33], [1.053, 3.583, 11.299], [10.078, 6.88, 1.555], [1.563, 0.574, 5.818], [5.849, 12.598, 4.111], [6.459, 4.371, 6.995], [2.915, 0.987, 11.493], [3.557, 11.401, 11.783], [6.833, 1.223, 12.072]], "Sb": [[8.517, 6.997, 9.295], [2.691, 6.16, 6.602], [12.867, 11.807, 3.35], [4.984, 3.533, 0.042], [13.685, 5.822, 2.388], [8.634, 13.04, 1.623], [11.16, 11.31, 6.718], [8.518, 12.157, 4.443], [4.907, 12.35, 13.985], [13.864, 10.429, 1.01], [11.601, 2.078, 7.143], [12.195, 13.44, 13.476], [9.225, 10.306, 0.356], [4.713, 14.033, 6.069], [5.721, 4.03, 11.453], [4.982, 7.889, 6.985], [2.829, 8.911, 9.489], [3.798, 6.582, 1.997], [3.536, 2.068, 4.382], [1.246, 9.998, 11.719]], "Se": [[2.664, 8.387, 13.697], [5.083, 9.861, 10.585], [0.72, 1.166, 2.017], [2.552, 11.887, 2.174], [3.38, 13.131, 10.03], [11.501, 13.939, 8.619], [13.74, 7.185, 11.607], [11.55, 5.463, 7.143], [11.097, 8.413, 9.709], [7.189, 8.643, 3.602], [7.432, 2.416, 0.205], [10.364, 9.126, 2.393], [0.144, 8.377, 7.64], [3.404, 2.419, 8.156], [11.536, 6.866, 13.757], [7.803, 9.268, 8.176], [11.743, 10.822, 13.424], [11.206, 5.514, 3.279], [3.103, 6.462, 10.366], [9.692, 11.61, 10.814], [10.863, 8.89, 5.746], [11.507, 13.569, 2.017], [5.322, 5.191, 3.582], [13.879, 2.652, 8.111], [11.131, 4.488, 10.756], [1.326, 11.847, 6.955], [0.486, 4.236, 4.307], [7.922, 6.005, 1.207], [7.478, 13.047, 8.397], [1.824, 4.481, 13.476], [3.193, 9.573, 5.17], [12.899, 0.746, 5.223], [6.254, 9.533, 0.135], [8.06, 7.669, 11.733], [12.197, 3.087, 0.198], [0.131, 7.982, 3.777], [6.064, 13.97, 2.188], [9.233, 1.335, 11.306], [7.021, 12.776, 12.622], [7.595, 2.663, 8.2], [5.944, 6.013, 8.73], [3.796, 0.776, 13.692], [8.881, 0.639, 5.112], [13.685, 11.633, 10.13], [0.523, 1.276, 11.733], [0.578, 12.641, 13.815], [8.15, 5.495, 5.711]]}}, "run_times": ["melt and quench on a learned NEP in LAMMPS, and an anneal on PET-MAD-S 1.6, 6 runs (96 to 104 atoms): 1,001 to 1,107 s each on 4 vCPUs (AMD EPYC).", "r²SCAN+rVV10 relaxation in VASP, 6 runs (96 to 104 atoms): 637 to 1,525 s each on 16 vCPUs (AMD EPYC, Intel Xeon).", "r²SCAN response to a field in VASP, 3 runs (96 to 104 atoms): 1,897 to 4,216 s each on 16 vCPUs (AMD EPYC, Intel Xeon).", "r²SCAN+rVV10 force constants in VASP, 2 runs (96 to 104 atoms): 423 to 744 s each on 16 vCPUs (AMD EPYC, Intel Xeon).", "r²SCAN+rVV10 elastic constants in VASP, 6 runs (96 to 104 atoms): 705 to 1,530 s each on 16 vCPUs (AMD EPYC, Intel Xeon).", "HSE06 levels in VASP, 4 runs (96 to 104 atoms): 126 to 220 s each on 16 vCPUs (AMD EPYC, Intel Xeon).", "r²SCAN optical spectrum in VASP, 4 runs (96 to 104 atoms): 343 to 591 s each on 16 vCPUs (AMD EPYC, Intel Xeon).", "r²SCAN response to a field in VASP, with no result: 112 s on 16 vCPUs (AMD EPYC)."]}